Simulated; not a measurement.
{"step": "AlH(CH3)2Cl* → Al(CH3)2Cl* + H*", "face": "IrAl(110)", "about": "Part of a network of reactions for the thermal atomic layer deposition of IrAl on itself. The slab was cut from the crystal at rev-vdW-DF2's lattice (a = 3.006 Å), and is 6.5 Å thick, with its lowest 50% of atoms held and Al and Ir outermost. In rev-vdW-DF2 it had the lowest surface energy, by only 1 to 3%, of 8 endings of 5 low-index faces that aren't polar, each in its smallest cell, at chemical potentials midway between those of the film's equilibria with its two neighbouring solids. In rev-vdW-DF2's tests of this slab with Cl, CO and an adatom, a finer k-mesh than the energies' moved an energy of adsorption by up to 0.04 eV (2.2%), a wider cell (where the site was the same) by 0.02 eV (1.0%), and more held layers by 0.08 eV (4.1%), where the percentages are of those energies' mean size.", "method": "Plane-wave PAW DFT in our DFT code. rev-vdW-DF2 made the structures and vibrations, from starts that learned potentials proposed, and r²SCAN+rVV10, optB88-vdW and RPBE are single points on those structures. optB88-vdW is close kin to rev-vdW-DF2, so their agreement shows little, and RPBE has no dispersion, so it binds large fragments too weakly. A star marks what is adsorbed. Each fragment is alone in its cell on a clean face, where a film that grows is crowded and rough. Energies are electronic, with no zero-point energy unless they say so. The slab is Al32Ir32, with its lowest 32 atoms held, in a cell of 1.02 nm² by 25 Å, with a dipole correction. Its k-mesh is 2×2 shifted for structures and 3×3 for energies, which are extrapolated from a Gaussian smearing of 0.2 eV. Each energy had a search for lower electronic states. rev-vdW-DF2's also tested for a magnet, and the other methods have spin only where it found one. Wavenumbers are with the slab held still, so by the reduced mass the stretch of a bond to one of its atoms is too low, by up to about half where that atom is much the lighter. Reactants and products are each at their lowest found, and apart, from runs that aren't among those timed here. For a metal complex that any cycle doses, a whole silane, H2, O2, O3 and N2O, that is only among the forms in which it lands from the gas. Atoms count as bonded within 1.22 times the sum of their covalent radii plus 0.1 Å, and hollows of different stacking aren't told apart.", "search": "The learned potential PET-MAD began 18 scans and 40 guesses with the bonds half made, and refined the lowest, which it also tried at 24 other places. Another learned potential climbed from 32 copies of the lowest tops. DFT tried 2 of the lowest paths, and a lower one may exist. Moves between sites and conformers are taken to be faster than the step. One calculator jumped between all these structures, which is the likely cause of any warning on its trajectory's energy.", "known_errors": ["Against 15 barriers of small molecules on Ru, Rh, Ir and NiAl, derived from measurements (three are those of functionals that match molecular beams, one of them RPBE), the mean absolute error was 0.41 eV (46% of the mean size) in rev-vdW-DF2, 0.50 (55%) in r²SCAN+rVV10, 0.35 (39%) in optB88-vdW and 0.16 (18%) in RPBE. On average rev-vdW-DF2 put the 7 from the gas 0.56 eV (77%) too low, the 5 splittings on the surface 0.29 eV (31%) too low and the 3 recombinations 0.28 eV (22%) too high. In rev-vdW-DF2, 29 differences between them of over 0.2 eV (0.87 on average) were 58% off, and 86% had the right sign. So rev-vdW-DF2 missed our pass mark (0.2 eV and 25%, with differences under 50% off and 85% right in sign). RPBE met it. Trends between faces are barely tested. No measured case had a halogen, a precursor or a large ligand, or was on Mo or a silicide.", "In all 26 whole reactions that were checked against tabulated enthalpies (of metal halides, carbonyls and RuO₄), all four methods put the way from the gaseous precursor to the film too far uphill, by a mean 1.6 to 1.9 eV a molecule (47% to 57% of the mean size). Their spread doesn't show this error, and how it's shared among the steps is unknown.", "A random 162 steps were searched again on PET-MAD alone, about three times as hard and from another seed. In rev-vdW-DF2 its top was over 0.1 eV lower (about 14% of a typical barrier) in 24, and that much higher in 11. Only 10 of the lower ones were converged saddles that lead to the products, and those were at most 0.5 eV lower.", "As a test of the program alone, VASP made r²SCAN+rVV10 single points on the same structures for 1099 steps of smaller fragments without spin. Its barriers differed from our DFT code's by a mean 0.004 eV (0.6% of their mean size), and by at most 0.03."], "outcome": "The top is a saddle that was converged on DFT's forces, with a negative curvature along its mode. DFT relaxations from its two sides gave the structures before and after it. Those could stop at 0.05 eV/Å, so either may be a shelf and no true minimum. The Al–H distance is already 2.09 Å in the minimum before this saddle, as such a bond is stretched in the reactant too.", "top_above_the_reactants_eV": {"rev-vdW-DF2": 0.13, "r²SCAN+rVV10": 0.15, "optB88-vdW": 0.15, "RPBE": 0.13, "range": "0.02 eV, 14% of their mean size (0.02 eV without RPBE)"}, "reaction_energy_eV": {"rev-vdW-DF2": -0.08, "r²SCAN+rVV10": -0.03, "optB88-vdW": -0.1, "RPBE": -0.1, "range": "0.07 eV, of values near zero (0.07 eV without RPBE)", "signs": "too near zero to tell"}, "rates": {"about": "By transition-state theory, at kT/h over the highest in free energy of the top and the two sides, with no tunnelling, diffusion or count of equivalent paths. Where two fragments meet, a constant is per site, and is to be multiplied by both coverages. The adsorbate's atoms vibrate harmonically on a rigid slab, with imaginary modes and those under 50 cm⁻¹ raised to that, which understates the entropy of what is loosely bound.", "°C": [200, 300, 400], "forward": {"rev-vdW-DF2_zero_point_change_to_the_top_eV": -0.07, "rev-vdW-DF2_prefactor_over_the_top_at_300_°C_per_s": "1.3e+13", "log10_rate_constant_per_s": {"rev-vdW-DF2": [12.4, 12.6, 12.7], "r²SCAN+rVV10": [12.2, 12.4, 12.6], "optB88-vdW": [12.2, 12.4, 12.6], "RPBE": [12.4, 12.6, 12.7], "range": [0.2, 0.2, 0.1], "range_without_RPBE": [0.2, 0.2, 0.1]}}, "backward": {"rev-vdW-DF2_zero_point_change_to_the_top_eV": -0.05, "rev-vdW-DF2_prefactor_over_the_top_at_300_°C_per_s": "2.9e+12", "log10_rate_constant_per_s": {"rev-vdW-DF2": [10.6, 11.0, 11.2], "r²SCAN+rVV10": [11.0, 11.3, 11.5], "optB88-vdW": [10.3, 10.7, 11.0], "RPBE": [10.5, 10.9, 11.1], "range": [0.7, 0.6, 0.5], "range_without_RPBE": [0.7, 0.6, 0.5]}}}, "in_rev-vdW-DF2": {"apart": {"AlH(CH3)2Cl*": "Al to 2 Al and 2 Ir; C to 1 Ir; Cl to 1 Al; H to 1 Ir", "Al(CH3)2Cl*": "Al to 2 Al and 2 Ir; C to 1 Ir; Cl to 1 Al", "H*": "H to 1 Ir"}, "along_the_path": {"before": {"eV_against_the_top_on_the_structures_mesh": -0.16, "parting_Al1–H11_Å": 2.09, "bonded": "Al to 2 Al and 2 Ir; C to 1 Ir; Cl to 1 Al; H to 1 Ir"}, "top": {"eV_against_the_top_on_the_structures_mesh": 0.0, "parting_Al1–H11_Å": 2.8, "bonded": "Al to 2 Al and 2 Ir; C to 1 Ir; Cl to 1 Al; H to 1 Ir"}, "after": {"eV_against_the_top_on_the_structures_mesh": -0.01, "parting_Al1–H11_Å": 2.98, "bonded": "Al to 2 Al and 2 Ir; C to 1 Ir; Cl to 1 Al; H to 2 Ir"}}, "at_the_top": {"bonds_to_the_slab_Å": {"Al1–Ir(s)": [2.51, 2.65], "Al1–Al(s)": [2.88, 3.03], "C6–Ir(s)": [2.23], "Cl10–Al(s)": [2.52], "H11–Ir(s)": [1.73]}, "own_bonds_Å": {"Al1–C2": 1.96, "Al1–C6": 2.39, "Al1–Cl10": 2.28}, "bader_charge_e": 0.13, "bader_charges_e": {"Al1": 2.19, "C2": -0.71, "C6": -0.35, "Cl10": -0.85}, "work_function_eV": {"clean": 5.22, "with_it": 5.0}, "d_band_centre_of_the_bonded_atoms_when_clean_eV": -1.69, "largest_move_of_a_slab_atom_Å": 0.25, "wavenumbers_cm-1": "342i 62 80 87 125 139 142 164 174 219 237 266 351 379 399 631 653 664 721 775 1179 1227 1389 1396 1399 1443 1506 2878 2926 2927 2996 2999 3013", "structure_Å": "Al1 0.00 0.00 1.99; C2 -1.21 0.36 3.48; H3 -0.68 0.66 4.40; H4 -1.80 -0.55 3.70; H5 -1.94 1.16 3.24; C6 1.18 2.07 2.14; H7 1.53 1.33 2.88; H8 1.99 2.81 2.14; H9 0.29 2.58 2.55; Cl10 1.75 -1.29 2.65; H11 -1.25 -2.30 1.00; Al(s) -1.69 1.42 -0.09; Al(s) 1.91 -1.10 0.14; Ir(s) -0.81 -1.07 -0.13; Ir(s) 0.99 1.44 0.01"}}, "notes_on_the_results": {"doubts": ["AlH(CH3)2Cl* is 1.25 eV higher in rev-vdW-DF2 in the lowest pose found with no bond past the usual limit."]}, "run_times": ["a search for a fragment's poses with the learned potential PET-MAD (75 atoms): 469 s on 16 vCPUs (Intel Xeon).", "a search for a step's saddles with the learned potential PET-MAD (75 atoms): 759 s on 16 vCPUs (Intel Xeon).", "rev-vdW-DF2 search for a saddle and its ends in our DFT code, with the learned potential PET-MAD choosing the steps, 4 runs (75 atoms): 179 to 618 s each on 16 vCPUs (AMD EPYC, Intel Xeon).", "rev-vdW-DF2 relaxation of a slab in our DFT code (64 atoms): 18 s on 16 vCPUs (AMD EPYC).", "rev-vdW-DF2 single point on a slab in our DFT code, with a search for lower electronic states, 3 runs (64 to 75 atoms): 13 to 510 s each on 16 vCPUs (AMD EPYC, Intel Xeon).", "r²SCAN+rVV10 single point on a slab in our DFT code, with a search for lower electronic states, 2 runs (64 to 75 atoms): 79 to 110 s each on 16 vCPUs (AMD EPYC).", "optB88-vdW single point on a slab in our DFT code, with a search for lower electronic states, 2 runs (64 to 75 atoms): 30 to 109 s each on 16 vCPUs (AMD EPYC, Intel Xeon).", "RPBE single point on a slab in our DFT code, with a search for lower electronic states, 2 runs (64 to 75 atoms): 19 to 29 s each on 16 vCPUs (AMD EPYC).", "searches for saddles and their ends with a learned potential, and not DFT (75 atoms): 6 s on one shared H100.", "rev-vdW-DF2 force constants of an adsorbate by finite differences in our DFT code, 2 runs (75 atoms): 289 to 449 s each on 16 vCPUs (AMD EPYC)."]}